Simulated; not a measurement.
{"formula": "CuMgRhF6", "space_group": "P4_2nm", "property": "orbital make-up of the electronic states", "method": {"name": "r²SCAN, with Löwdin's projections of the states", "program": "our DFT code", "known_error": "In our tests on 61 crystals, our DFT code and VASP agreed within 0.05 eV on a centre and 1 point on a share nine times in ten, but another choice of orbitals often changes a share by 10 to 60% of itself, and typically moves a centre by 0.1 eV, or by 0.3 for an early metal's d and 0.7 for a metal's p."}, "notes": ["Our DFT code projects the states on free atoms' orbitals, made orthogonal by Löwdin's method, and our own script averages over energy, so counts and shares are approximate.", "A shell's centre is the mean energy of the middle 80% of its filled states, over all its element's atoms, and its marks are the means around their 10% and 90% points. Its count includes its share of the bonds, so a formally empty shell has one too.", "What a shell has below the lowest energy that is counted, as in the 2s bands of N, O and F, is left out, so its count can be short.", "Energies are from the valence-band top, and states are counted down to −12 eV. A shell may have gaps between its marks, so its centre is a mean and needn't be a level. Weight in a distant band can pull a mark far out, and the centre too.", "The shares of the highest filled and the lowest empty state are means over any states that are degenerate with them. Those within 0.3 eV can differ, since a flatter band nearby can outweigh that state.", "The rest of the states lies in shells that aren't named, such as most elements' outer s, or in no orbital, as between the atoms. Most metals' empty p shells aren't projected on, so their neighbours' counts and shares take in part of that weight.", "The remaining notes are on the crystal's structure and ground state.", "r²SCAN puts Cu's and Ag's filled d levels too high, so such a compound's gap is typically 1 to 2 eV too narrow, and can close."], "values": {"filled_shells": {"Cu 3d": {"electrons_per_atom": 9.7, "centre_eV": -0.56, "lower_mark_eV": -2.0, "upper_mark_eV": 0.0}, "Rh 4d": {"electrons_per_atom": 7.2, "centre_eV": -3.08, "lower_mark_eV": -7.8, "upper_mark_eV": -1.6}, "F 2p": {"electrons_per_atom": 5.7, "centre_eV": -6.46, "lower_mark_eV": -8.0, "upper_mark_eV": -4.9}}, "shares_within_0.3_eV_of_the_valence_band_top_percent": {"Cu 3d": 82, "F 2p": 9, "Rh 4d": 6, "the rest": 2}, "shares_within_0.3_eV_of_the_conduction_band_bottom_percent": {"Rh 4d": 66, "F 2p": 24, "Cu 3d": 6, "the rest": 5}, "shares_of_the_highest_filled_state_percent": {"Cu 3d": 87, "F 2p": 10, "Rh 4d": 2, "the rest": 1}, "shares_of_the_lowest_empty_state_percent": {"Rh 4d": 68, "F 2p": 19, "Cu 3d": 5, "the rest": 8}}, "structure": {"cell": {"a": 4.743, "c": 9.465}, "sites": [["Cu", "2a", 0, 0, 0], ["Mg", "2a", 0, 0, 0.3308], ["Rh", "2a", 0, 0, 0.6656], ["F", "4c", 0.1903, 0.1903, 0.4995], ["F", "4c", 0.1988, 0.1988, 0.1718], ["F", "4c", 0.2032, 0.2032, 0.8253]], "relaxed_in": "r²SCAN", "starting_structure": "a calculated one from the Alexandria database"}, "ground_state": {"method": "r²SCAN", "program": "our DFT code", "energy_above_hull_meV_per_atom": 109, "magnetic_order": "none"}, "run_times": {"this_property": ["Our DFT code, r²SCAN single point with density of states (18 atoms, 108 k-points, 864-point k-mesh for the density of states): 29 s on 16 vCPUs (AMD EPYC)."]}}